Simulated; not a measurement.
{"formula": "Bi2Se3", "space_group": "C2/m", "property": "refractive index and optical absorption", "method": {"name": "r²SCAN with spin–orbit coupling, by independent particles, with the shift that would give HSE06's gap without the coupling, and without excitons, local fields or phonons", "program": "dft", "known_error": "In our tests it missed 15 measured gaps of compounds of Tl, Pb or Bi by 0.4 eV on average, mostly too low, and eight refractive indices were 4% too high."}, "notes": ["Each transition is smeared by 0.1 eV, which limits how well an onset is placed.", "Local fields would lower the index and the absorption most for light polarised perpendicular to its chains.", "The remaining notes are on the crystal's structure and ground state.", "The ground state's two gaps alone don't show whether spin–orbit coupling has inverted the bands.", "Without spin–orbit coupling, the gap in r²SCAN+rVV10 of a compound of Pb, Bi or Po can be far wider than the real one, as it is in PbTe and Bi₂Te₃.", "With spin–orbit coupling a gap in r²SCAN+rVV10 is usually too narrow, unless the bands are inverted, so it needn't be nearer the real one than the gap without."], "values": {"refractive_index_at_long_wavelengths": 4.2, "electronic_permittivity": 17.6, "refractive_index_at_589_nm": 4.29, "refractive_index_at_589_nm_by_polarisation": {"at 42° from a": 3.03, "along b": 4.73, "at 46° from c": 4.89}, "birefringence_at_long_wavelengths": 0.605, "birefringence_at_589_nm": 1.854, "abbe_number": null, "onset_of_direct_absorption_at_1_per_μm_eV": 0.75, "onset_above_band_gap_eV": 0.15, "onset_of_direct_absorption_at_10_per_μm_eV": 1.38, "direct_absorption_at_589_nm_per_μm": 40, "efficiency_of_an_ideal_solar_cell_0.5_μm_thick_by_direct_absorption_percent": 17.6}, "measured": ["Measured on Bi2Se3 (R-3m): electronic permittivity 25.6 (in the basal plane, infrared reflectivity).", "Measured on Bi2Se3 (phase not stated): electronic permittivity 29 (in the basal plane, 15 K, infrared reflectance).", "Measured on Bi2Se3 (R-3m): electronic permittivity 29 (in the basal plane, 298 K, free-carrier (Drude) part separated, infrared reflectance oscillator fit)."], "structure": {"cell": {"a": 14.923, "b": 4.044, "c": 9.558, "beta": 93.79}, "sites": [["Bi", "4i", 0.0216, 0, 0.2916], ["Bi", "4i", 0.2331, 0, 0.6989], ["Se", "4i", 0.1705, 0, 0.1391], ["Se", "4i", 0.3597, 0, 0.5049], ["Se", "4i", 0.4323, 0, 0.1439]], "relaxed_in": "r²SCAN+rVV10", "starting_structure": "a calculated one from the Materials Cloud three-dimensional crystals database, as copied in the data set Massive Atomic Diversity"}, "ground_state": {"method": "r²SCAN+rVV10", "program": "dft", "energy_above_hull_meV_per_atom": 61, "magnetic_order": "none"}, "notes_on_the_results": {"notes": ["Every transition is moved up by 0.22 eV, which without the coupling would make the least direct gap 0.88 eV, as in HSE06. The coupling narrows r²SCAN's least direct gap by 0.24 eV, to 0.42 eV, which the shift makes 0.64 eV. It narrows r²SCAN's band gap by 0.24 eV, and the same change turns the 0.84 eV in HSE06 into 0.60 eV.", "Some polarisation reaches 1 per μm at 0.73 eV, and at 0.95 eV all of them do, a spread of 0.22 eV. The first polarisation lies at 42° from c and the last at 33° from a, 84° apart.", "Up to 8 eV, the mean ε₂, smoothed, has a peak of 20 at 2.5 eV.", "Light of 589 nm lies above the direct gap, so the index there is the real part of a complex one, which we haven't tested and which can change fast with the wavelength. The mean index doesn't rise from 656 nm to 486, where it is 4.74 and 4.10, so it has no Abbe number.", "Sunlight (AM1.5G) offers 62.1 mA/cm² above the band gap of 0.60 eV, of which a film 500 nm thick on a mirror, with no reflection at its front, absorbs 57.7. With only the radiative loss of a perfect absorber with that gap, a film's efficiency would be 17.6%.", "Without the coupling, by the same functional and shift, absorption would reach 1 per μm at 1.28 eV, which is 0.44 eV above its band gap of 0.84 eV; the spread between polarisations would be 0.32 eV; at 589 nm the absorption would be 30 per μm and the index 4.84; a film's efficiency would be 20.8%.", "The remaining notes are on the crystal's structure and ground state.", "The crystal lies 61 meV per atom above another structure of this formula, a measured one (COD 9011965) in space group R-3m."]}, "run_times": {"this_property": ["r²SCAN single point, 2 runs (10 atoms): 9 s (40 k-points) and 19 s (144 k-points) on 4 vCPUs (AMD EPYC).", "r²SCAN single point with band energies (10 atoms, 96 k-points, bands at 140 k-points): 14 s on 16 vCPUs (AMD EPYC).", "r²SCAN single point with band energies, 4 runs (10 atoms, 96 k-points): from 15 s (bands at 10 k-points) to 21 s (bands at 34 k-points) on 4 vCPUs (AMD EPYC), summing to 73 s.", "HSE06 single point with band energies (10 atoms, 60 k-points, bands at 6 k-points): 3.4 min on 16 vCPUs (AMD EPYC).", "r²SCAN+SOC single point with band energies (10 atoms, 60 k-points, with a search for the band edges over many further k-points): 6.2 min on 16 vCPUs (AMD EPYC).", "r²SCAN+SOC ground state and band symmetries (10 atoms, 144 k-points): 89 s on 16 vCPUs (AMD EPYC).", "r²SCAN+SOC single point with independent-particle optics (10 atoms, 144 k-points, 1,152-point k-mesh for the optics, 104 empty bands): 70 min on 16 vCPUs (AMD EPYC).", "r²SCAN single point with independent-particle optics (10 atoms, 144 k-points, 1,152-point k-mesh for the optics, 52 empty bands): 2.2 min on 16 vCPUs (AMD EPYC).", "r²SCAN single point with independent-particle optics (10 atoms, 120 k-points, 52 empty bands): 17 min on 4 vCPUs (AMD EPYC).", "Together these used 23 vCPU-hours."]}}